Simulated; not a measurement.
{"material": "ZrGa₂ on AlGaN₂(0001)", "family": "contacts to nitride semiconductors", "design": {"semiconductor": "AlGaN2", "face": "(0001)", "contact": "ZrGa2"}, "name": "ZrGa₂ on AlGaN₂(0001)", "semiconductor": "AlGaN2", "semiconductor_face": "(0001)", "contact": "ZrGa2", "contact_structure": "relaxed from COD 1522709", "contact_space_group": "Cmmm", "spin": "none, so any magnetic order is left out", "terminating_element": null, "segregated_element": null, "method": "Periodic cells of alternating semiconductor and contact, each with two interfaces and its own orientation of the contact, which takes the strain. The learned potential PET-MAD chose each cell's endings and arrangement. Our DFT code then relaxed all but the semiconductor's middle in r²SCAN (PAW, 480 eV). A barrier joins r²SCAN's Fermi level to the bulk's HSE06 band edges through the electrostatic potential in that middle, with spin–orbit coupling in the valence edge. It is the named face's, and the interface energy is the mean of that face's and the opposite one's. The interface energy is against the bulk semiconductor and the strained contact, whose strain energy is the learned potential's, at the chemical potentials given, which are in the middle of any range that is left free, and against the pure element for any added atoms. That with no reservoir has each cell at the potentials that favour it least, of those that the two crystals allow with the difference between the two mixed elements held as given. A relaxation has settled once its forces are under 0.12 eV/Å and the next step promises under 0.03 eV, or once they are under 0.35 eV/Å and two steps have gained under 0.03 eV.", "check_against_measurements": {"summary": "This method failed its comparison with measurements on such contacts. Against published electron barriers of 13 contacts on GaN and AlN, it was 1.16 eV off (root mean square), though studies of n-type and p-type layers differ by more than that among themselves. Within one study, the difference between two contacts was 1.00 eV off, which is worse than the 0.42 eV of predicting none. AlGaN₂, BN, most compounds and interface energies are unchecked. That comparison came before the search was made to favour stoichiometric faces, and a rerun of most of its cases was still worse than predicting none. The calculated gaps of GaN and AlN are 3.15 and 5.61 eV, against a measured 3.43 (Liu et al., MRS Proceedings) and 6.02 (Physical Review B 82, 075208, 2010). So these values are this method's, and aren't known to be a real contact's.", "properties": {}}, "notes": ["across this face the ordered alloy is a stack of pure planes, and each face is tried with only three of its four endings, so which parent compound's layer the contact meets, and a surplus of up to a plane, needn't be a preference", "on this polar face the barrier is rough, as the potential's slope in the semiconductor's middle is followed in a straight line to the face", "every interface is clean and at 0 K; the search lets the outer 3 to 4 Å of each crystal mix, which for a reactive metal can take up most or all of the contact, as that may be only 11 Å thick", "the search is short and can miss the lowest arrangement, and the barriers have no image lowering or band bending", "the k-mesh is shifted to leave out the zone's centre, so states at a band's very edge aren't sampled; a negative barrier means that the Fermi level lies in the band, and its size is rough", "VASP supplied the band edges' small steps from the k-mesh to the true extrema, and the spin–orbit shift", "the two mixed elements' chemical potentials differ as the energies of formation of AlN and GaN do, or as nearly as the contact allows", "in choosing the cells, any more or less N than a stoichiometric face has was priced at whichever end of the semiconductor's range of chemical potentials favours it least", "AlGaN₂ is an ordered crystal, which stands for the alloy with equal parts", "the search could add or remove outer atoms, so the element that meets the contact needn't be the one that usually ends this face"], "caution": "Some of these results are doubtful; see the notes after them.", "electron_barrier_eV": 1.54, "hole_barrier_eV": 2.64, "hse06_band_gap_eV": 4.18, "interface_energy_J_per_m2": 1.34, "interface_energy_with_no_reservoir_J_per_m2": 1.78, "values_are": "means over the cells", "cells_without_a_result": 0, "barrier_standard_error_eV": 0.19, "barrier_standard_error_is": "from the 0.27 eV by which such a contact's cells usually scatter", "chemical_potentials_against_the_elements_eV": {"Al": -2.42, "Ga": -0.46, "N": -0.83, "Zr": -0.93}, "cells": [{"contact_face": "(110)", "contact_strains_percent": [6.7, 0.8], "area_angstrom2": 60.0, "formula": "Al28Ga55N63Zr14", "electron_barrier_eV": 1.45, "hole_barrier_eV": 2.73, "interface_energy_J_per_m2": 1.19, "rough_electron_barrier_at_the_opposite_face_eV": 1.79, "k_mesh": [4, 4, 1], "largest_force_eV_per_angstrom": 0.103, "relaxation_settled": true, "thickest_mixed_layer_angstrom": 2.5, "contact_atoms": 36, "contact_atoms_over_3.6_angstrom_from_the_semiconductors": 16, "structure_from_the_learned_potential": {"lattice_angstrom": [[-1.573, 8.172, 0.0], [-6.291, -5.448, 0.0], [3.208, 1.343, 34.645]], "species": ["Ga", "Ga", "Ga", "Ga", "Ga", "Ga", "Ga", "Zr", "Zr", "Zr", "Zr", "N", "N", "N", "N", "N", "N", "N", "Ga", "Ga", "Ga", "Ga", "Ga", "Ga", "N", "N", "N", "N", "N", "N", "N", "Al", "Al", "Al", "Al", "Al", "Al", "Al", "N", "N", "N", "N", "N", "N", "N", "Ga", "Ga", "Ga", "Ga", "Ga", "Ga", "Ga", "N", "N", "N", "N", "N", "N", "N", "Al", "Al", "Al", "Al", "Al", "Al", "Al", "N", "N", "N", "N", "N", "N", "N", "Ga", "Ga", "Ga", "Ga", "Ga", "Ga", "Ga", "N", "N", "N", "N", "N", "N", "N", "Al", "Al", "Al", "Al", "Al", "Al", "Al", "N", "N", "N", "N", "N", "N", "N", "Ga", "Ga", "Ga", "Ga", "Ga", "Ga", "Ga", "N", "N", "N", "N", "N", "N", "N", "Al", "Al", "Al", "Al", "Al", "Al", "Al", "N", "N", "N", "N", "N", "N", "N", "Ga", "Ga", "Ga", "Ga", "Ga", "Zr", "Zr", "Ga", "Ga", "Ga", "Ga", "Ga", "Ga", "Zr", "Zr", "Ga", "Ga", "Zr", "Zr", "Ga", "Ga", "Ga", "Ga", "Ga", "Ga", "Zr", "Zr", "Ga", "Ga", "Zr", "Zr"], "cartesian_positions_angstrom": [[-4.357, 2.698, -14.67], [-1.435, 5.776, -14.45], [-1.208, 2.335, -13.974], [-4.234, 0.072, -13.943], [-5.896, 4.554, -13.578], [-1.43, -0.301, -13.614], [-6.292, -0.799, -12.547], [-6.115, 2.005, -12.486], [-3.024, 3.696, -12.32], [-3.286, -1.658, -11.868], [-6.335, -3.525, -11.292], [-7.707, 2.593, -10.81], [-1.834, 2.86, -10.678], [-3.264, 5.415, -10.732], [-4.729, 2.683, -10.712], [-6.296, 0.036, -10.549], [-4.657, -2.616, -10.476], [-3.132, -0.086, -10.467], [-1.414, -0.851, -9.894], [-3.19, 1.748, -9.884], [-1.607, 4.603, -9.859], [-4.799, 4.442, -9.807], [-6.289, 1.833, -9.739], [-4.806, -0.856, -9.686], [-1.532, -0.918, -7.96], [-3.158, 1.811, -7.943], [-1.583, 4.556, -7.936], [-4.715, 4.521, -7.904], [-6.28, 1.821, -7.857], [-6.3, -3.637, -7.874], [-4.731, -0.897, -7.813], [-1.535, 2.695, -7.365], [-3.121, -0.0, -7.323], [-4.778, -2.764, -7.319], [-3.146, 5.452, -7.32], [-6.292, -5.382, -7.308], [-4.694, 2.717, -7.279], [-6.312, -0.0, -7.261], [-4.711, -2.725, -5.426], [-6.301, -0.001, -5.406], [-3.133, 0.003, -5.445], [-4.716, 2.72, -5.418], [-0.002, -0.009, -5.422], [-1.588, 2.736, -5.454], [-3.152, 5.451, -5.446], [-6.299, -3.626, -4.773], [-1.586, 4.532, -4.751], [-4.71, -0.912, -4.758], [-6.297, 1.82, -4.744], [-1.568, -0.908, -4.751], [-3.135, 1.817, -4.753], [-4.722, 4.544, -4.751], [-6.291, -3.632, -2.798], [-1.573, 4.54, -2.798], [-4.718, -0.908, -2.798], [-6.291, 1.816, -2.798], [-1.573, -0.908, -2.798], [-3.145, 1.816, -2.798], [-4.718, 4.54, -2.798], [-4.718, -2.724, -2.226], [-6.291, 0.0, -2.226], [-3.145, 0.0, -2.226], [-4.718, 2.724, -2.226], [0.0, 0.0, -2.226], [-1.573, 2.724, -2.226], [-3.145, 5.448, -2.226], [-4.718, -2.724, -0.334], [-6.291, 0.0, -0.334], [-3.145, 0.0, -0.334], [-4.718, 2.724, -0.334], [0.0, 0.0, -0.334], [-1.573, 2.724, -0.334], [-3.145, 5.448, -0.334], [-6.291, -3.632, 0.334], [-1.573, 4.54, 0.334], [-4.718, -0.908, 0.334], [-6.291, 1.816, 0.334], [-1.573, -0.908, 0.334], [-3.145, 1.816, 0.334], [-4.718, 4.54, 0.334], [-6.291, -3.632, 2.3], [-1.573, 4.54, 2.3], [-4.718, -0.908, 2.3], [-6.291, 1.816, 2.3], [-1.573, -0.908, 2.3], [-3.145, 1.816, 2.3], [-4.718, 4.54, 2.3], [-4.718, -2.724, 2.872], [-6.291, 0.0, 2.872], [-3.145, 0.0, 2.872], [-4.718, 2.724, 2.872], [0.0, 0.0, 2.872], [-1.573, 2.724, 2.872], [-3.145, 5.448, 2.872], [-4.717, -2.724, 4.777], [-6.294, 0.002, 4.77], [-3.148, 0.005, 4.772], [-4.72, 2.721, 4.773], [-0.002, -0.002, 4.779], [-1.576, 2.727, 4.772], [-3.143, 5.449, 4.773], [-6.296, -3.63, 5.416], [-1.57, 4.542, 5.426], [-4.722, -0.901, 5.416], [-6.29, 1.814, 5.428], [-1.581, -0.908, 5.424], [-3.146, 1.82, 5.425], [-4.711, 4.536, 5.417], [-4.698, 4.529, 7.394], [-1.564, 4.541, 7.403], [-4.724, -0.902, 7.391], [-6.296, -3.626, 7.398], [-6.29, 1.808, 7.412], [-3.144, 1.822, 7.406], [-1.594, -0.904, 7.405], [-4.7, -2.724, 7.896], [-0.01, -0.002, 7.929], [-3.13, 5.449, 7.958], [-1.578, 2.735, 7.962], [-4.718, 2.717, 7.962], [-3.17, 0.013, 7.956], [-6.29, -0.01, 7.98], [-4.659, -2.758, 9.776], [-0.032, -0.003, 9.823], [-3.106, 5.463, 9.862], [-4.733, 2.704, 9.887], [-1.567, 2.751, 9.888], [-3.226, 0.054, 9.867], [-6.292, -0.02, 9.904], [-6.259, -3.667, 10.49], [-1.585, -0.903, 10.535], [-4.664, 4.535, 10.559], [-6.361, 1.828, 10.588], [-1.585, 4.59, 10.725], [-4.771, -1.043, 10.896], [-3.125, 1.858, 10.909], [-5.851, -3.118, 12.828], [-2.525, -0.568, 12.839], [-6.784, 1.62, 13.019], [-4.459, 4.646, 13.046], [-1.274, 4.358, 13.454], [-4.211, 1.449, 13.743], [-4.529, -1.481, 14.547], [-1.357, 1.251, 14.572], [-3.088, 6.462, 14.885], [-6.299, 3.735, 14.933], [-6.644, 0.927, 15.652], [-3.44, 3.744, 15.564], [-3.65, 0.702, 16.175], [-6.743, -2.062, 16.207], [-0.402, 0.146, 16.872], [-3.482, -2.499, 16.855], [-1.876, 5.036, 17.659], [-5.081, 2.387, 17.577], [-2.122, 1.978, 18.183], [-5.121, -0.6, 18.26], [-5.521, -3.431, 18.618], [-2.346, -0.76, 18.979], [-7.359, 1.891, 19.288], [-4.203, 4.519, 19.196]]}, "structure_relaxed_in_r2scan": {"lattice_angstrom": [[-1.573, 8.172, 0.0], [-6.291, -5.448, 0.0], [3.157, 1.415, 34.554]], "species": ["Ga", "Ga", "Ga", "Ga", "Ga", "Ga", "Ga", "Zr", "Zr", "Zr", "Zr", "N", "N", "N", "N", "N", "N", "N", "Ga", "Ga", "Ga", "Ga", "Ga", "Ga", "N", "N", "N", "N", "N", "N", "N", "Al", "Al", "Al", "Al", "Al", "Al", "Al", "N", "N", "N", "N", "N", "N", "N", "Ga", "Ga", "Ga", "Ga", "Ga", "Ga", "Ga", "N", "N", "N", "N", "N", "N", "N", "Al", "Al", "Al", "Al", "Al", "Al", "Al", "N", "N", "N", "N", "N", "N", "N", "Ga", "Ga", "Ga", "Ga", "Ga", "Ga", "Ga", "N", "N", "N", "N", "N", "N", "N", "Al", "Al", "Al", "Al", "Al", "Al", "Al", "N", "N", "N", "N", "N", "N", "N", "Ga", "Ga", "Ga", "Ga", "Ga", "Ga", "Ga", "N", "N", "N", "N", "N", "N", "N", "Al", "Al", "Al", "Al", "Al", "Al", "Al", "N", "N", "N", "N", "N", "N", "N", "Ga", "Ga", "Ga", "Ga", "Ga", "Zr", "Zr", "Ga", "Ga", "Ga", "Ga", "Ga", "Ga", "Zr", "Zr", "Ga", "Ga", "Zr", "Zr", "Ga", "Ga", "Ga", "Ga", "Ga", "Ga", "Zr", "Zr", "Ga", "Ga", "Zr", "Zr"], "cartesian_positions_angstrom": [[-4.305, 2.603, -14.628], [-1.469, 5.704, -14.416], [-1.241, 2.198, -13.901], [-4.216, -0.001, -13.954], [-5.79, 4.454, -13.526], [-1.323, -0.4, -13.448], [-6.325, -0.921, -12.674], [-6.097, 1.883, -12.488], [-3.055, 3.747, -12.352], [-3.395, -1.61, -11.925], [-6.319, -3.545, -11.176], [-7.726, 2.579, -10.801], [-1.816, 2.863, -10.668], [-3.263, 5.419, -10.7], [-4.732, 2.685, -10.653], [-6.284, 0.052, -10.518], [-4.641, -2.617, -10.437], [-3.138, -0.07, -10.447], [-1.451, -0.894, -9.92], [-3.179, 1.76, -9.882], [-1.596, 4.616, -9.877], [-4.762, 4.46, -9.807], [-6.278, 1.842, -9.738], [-4.802, -0.838, -9.681], [-1.538, -0.92, -7.95], [-3.155, 1.813, -7.917], [-1.582, 4.559, -7.924], [-4.712, 4.525, -7.88], [-6.285, 1.83, -7.842], [-6.303, -3.634, -7.877], [-4.729, -0.896, -7.797], [-1.54, 2.704, -7.371], [-3.118, 0.001, -7.328], [-4.771, -2.762, -7.332], [-3.144, 5.453, -7.32], [-6.299, -5.385, -7.323], [-4.695, 2.721, -7.28], [-6.314, 0.004, -7.269], [-4.711, -2.725, -5.42], [-6.299, 0.002, -5.398], [-3.131, 0.002, -5.433], [-4.715, 2.721, -5.404], [-0.003, -0.006, -5.418], [-1.584, 2.737, -5.442], [-3.148, 5.452, -5.431], [-6.298, -3.625, -4.781], [-1.583, 4.534, -4.756], [-4.71, -0.911, -4.767], [-6.298, 1.822, -4.751], [-1.567, -0.908, -4.756], [-3.134, 1.817, -4.76], [-4.721, 4.545, -4.758], [-6.291, -3.632, -2.798], [-1.573, 4.54, -2.798], [-4.718, -0.908, -2.798], [-6.291, 1.816, -2.798], [-1.573, -0.908, -2.798], [-3.145, 1.816, -2.798], [-4.718, 4.54, -2.798], [-4.718, -2.724, -2.226], [-6.291, 0.0, -2.226], [-3.145, 0.0, -2.226], [-4.718, 2.724, -2.226], [0.0, 0.0, -2.226], [-1.573, 2.724, -2.226], [-3.145, 5.448, -2.226], [-4.718, -2.724, -0.334], [-6.291, 0.0, -0.334], [-3.145, 0.0, -0.334], [-4.718, 2.724, -0.334], [0.0, 0.0, -0.334], [-1.573, 2.724, -0.334], [-3.145, 5.448, -0.334], [-6.291, -3.632, 0.334], [-1.573, 4.54, 0.334], [-4.718, -0.908, 0.334], [-6.291, 1.816, 0.334], [-1.573, -0.908, 0.334], [-3.145, 1.816, 0.334], [-4.718, 4.54, 0.334], [-6.291, -3.632, 2.3], [-1.573, 4.54, 2.3], [-4.718, -0.908, 2.3], [-6.291, 1.816, 2.3], [-1.573, -0.908, 2.3], [-3.145, 1.816, 2.3], [-4.718, 4.54, 2.3], [-4.718, -2.724, 2.872], [-6.291, 0.0, 2.872], [-3.145, 0.0, 2.872], [-4.718, 2.724, 2.872], [0.0, 0.0, 2.872], [-1.573, 2.724, 2.872], [-3.145, 5.448, 2.872], [-4.713, -2.725, 4.771], [-6.291, 0.002, 4.764], [-3.144, 0.004, 4.765], [-4.718, 2.72, 4.766], [-0.0, -0.003, 4.772], [-1.574, 2.726, 4.765], [-3.141, 5.45, 4.767], [-6.294, -3.632, 5.42], [-1.569, 4.541, 5.431], [-4.718, -0.902, 5.42], [-6.289, 1.813, 5.434], [-1.579, -0.908, 5.431], [-3.144, 1.819, 5.43], [-4.706, 4.534, 5.423], [-4.693, 4.527, 7.385], [-1.564, 4.541, 7.392], [-4.72, -0.903, 7.379], [-6.293, -3.629, 7.383], [-6.29, 1.809, 7.404], [-3.143, 1.824, 7.394], [-1.59, -0.904, 7.398], [-4.698, -2.73, 7.897], [-0.008, -0.001, 7.947], [-3.126, 5.45, 7.977], [-1.572, 2.734, 7.972], [-4.718, 2.717, 7.978], [-3.164, 0.014, 7.965], [-6.291, -0.01, 7.986], [-4.646, -2.773, 9.758], [-0.028, -0.005, 9.826], [-3.095, 5.465, 9.864], [-4.725, 2.695, 9.888], [-1.56, 2.741, 9.874], [-3.212, 0.059, 9.87], [-6.282, -0.024, 9.888], [-6.256, -3.677, 10.53], [-1.571, -0.902, 10.592], [-4.65, 4.531, 10.597], [-6.356, 1.823, 10.627], [-1.577, 4.588, 10.761], [-4.776, -1.066, 10.854], [-3.113, 1.865, 10.901], [-5.806, -3.111, 12.807], [-2.588, -0.535, 12.825], [-6.799, 1.549, 13.018], [-4.528, 4.713, 13.034], [-1.317, 4.294, 13.393], [-4.226, 1.425, 13.751], [-4.565, -1.469, 14.535], [-1.363, 1.3, 14.502], [-3.093, 6.452, 14.867], [-6.353, 3.74, 14.933], [-6.643, 0.9, 15.64], [-3.47, 3.725, 15.522], [-3.659, 0.669, 16.186], [-6.743, -2.084, 16.227], [-0.476, 0.09, 16.823], [-3.483, -2.511, 16.828], [-1.94, 5.087, 17.63], [-5.113, 2.397, 17.534], [-2.123, 1.99, 18.128], [-5.144, -0.642, 18.262], [-5.524, -3.465, 18.525], [-2.361, -0.766, 18.945], [-7.382, 1.956, 19.25], [-4.226, 4.503, 19.175]]}}, {"contact_face": "(110)", "contact_strains_percent": [6.7, 0.8], "area_angstrom2": 60.0, "formula": "Al28Ga59N63Zr15", "electron_barrier_eV": 1.64, "hole_barrier_eV": 2.55, "interface_energy_J_per_m2": 1.5, "rough_electron_barrier_at_the_opposite_face_eV": 1.25, "k_mesh": [4, 4, 1], "largest_force_eV_per_angstrom": 0.054, "relaxation_settled": true, "thickest_mixed_layer_angstrom": 2.3, "contact_atoms": 39, "contact_atoms_over_3.6_angstrom_from_the_semiconductors": 20, "structure_from_the_learned_potential": {"lattice_angstrom": [[-1.573, 8.172, 0.0], [-6.291, -5.448, 0.0], [2.471, -1.015, 35.624]], "species": ["Ga", "Ga", "Ga", "Ga", "Zr", "Ga", "Ga", "Zr", "Zr", "Zr", "N", "N", "N", "N", "N", "N", "N", "Ga", "Ga", "Ga", "Ga", "Ga", "Ga", "Ga", "N", "N", "N", "N", "N", "N", "N", "Al", "Al", "Al", "Al", "Al", "Al", "Al", "N", "N", "N", "N", "N", "N", "N", "Ga", "Ga", "Ga", "Ga", "Ga", "Ga", "Ga", "N", "N", "N", "N", "N", "N", "N", "Al", "Al", "Al", "Al", "Al", "Al", "Al", "N", "N", "N", "N", "N", "N", "N", "Ga", "Ga", "Ga", "Ga", "Ga", "Ga", "Ga", "N", "N", "N", "N", "N", "N", "N", "Al", "Al", "Al", "Al", "Al", "Al", "Al", "N", "N", "N", "N", "N", "N", "N", "Ga", "Ga", "Ga", "Ga", "Ga", "Ga", "Ga", "Al", "N", "N", "N", "N", "N", "N", "N", "Al", "Al", "Al", "Al", "Al", "Al", "N", "N", "N", "Ga", "N", "Ga", "N", "N", "Ga", "Ga", "Ga", "Ga", "N", "Zr", "Zr", "Ga", "Zr", "Ga", "Ga", "Ga", "Ga", "Ga", "Ga", "Zr", "Zr", "Ga", "Ga", "Zr", "Zr", "Ga", "Ga", "Ga", "Ga", "Ga", "Ga", "Zr", "Zr", "Ga", "Ga", "Zr", "Zr", "Ga", "Ga"], "cartesian_positions_angstrom": [[-7.317, -1.279, -14.416], [-6.472, -5.241, -14.394], [-3.857, -2.714, -13.687], [-5.122, 1.267, -13.532], [-2.593, -0.375, -12.898], [-1.438, 6.314, -12.843], [-1.253, 2.084, -12.727], [-3.248, 4.103, -12.453], [-5.765, -1.307, -12.164], [-6.531, 3.465, -12.119], [-3.11, -0.057, -10.695], [-4.762, 2.854, -10.709], [-3.154, 5.386, -10.582], [-1.626, 2.785, -10.641], [-4.835, -2.716, -10.541], [-7.788, 2.748, -10.474], [-6.214, -0.082, -10.409], [-3.195, 1.803, -10.028], [-1.519, -0.935, -9.926], [-6.232, 1.748, -9.834], [-1.579, 4.552, -9.799], [-4.77, 4.607, -9.825], [-6.39, -3.596, -9.78], [-4.588, -0.911, -9.722], [-3.159, 1.812, -8.012], [-1.567, -0.915, -7.954], [-4.735, 4.547, -7.899], [-6.27, 1.808, -7.902], [-1.58, 4.54, -7.876], [-6.32, -3.622, -7.866], [-4.682, -0.916, -7.834], [-1.571, 8.162, -7.328], [-4.706, 2.719, -7.329], [-1.609, 2.721, -7.31], [-3.155, 5.458, -7.309], [-3.112, 0.018, -7.315], [-6.285, -0.004, -7.295], [-4.729, -2.736, -7.273], [-4.724, -2.729, -5.412], [-6.29, -0.001, -5.426], [-3.134, 0.011, -5.44], [-4.712, 2.724, -5.449], [0.001, -0.004, -5.447], [-1.588, 2.723, -5.436], [-3.152, 5.454, -5.436], [-6.302, -3.636, -4.752], [-1.577, 4.542, -4.752], [-4.711, -0.904, -4.751], [-6.288, 1.819, -4.755], [-1.569, -0.905, -4.749], [-3.15, 1.818, -4.743], [-4.717, 4.537, -4.748], [-6.291, -3.632, -2.798], [-1.573, 4.54, -2.798], [-4.718, -0.908, -2.798], [-6.291, 1.816, -2.798], [-1.573, -0.908, -2.798], [-3.145, 1.816, -2.798], [-4.718, 4.54, -2.798], [-4.718, -2.724, -2.226], [-6.291, 0.0, -2.226], [-3.145, 0.0, -2.226], [-4.718, 2.724, -2.226], [0.0, 0.0, -2.226], [-1.573, 2.724, -2.226], [-3.145, 5.448, -2.226], [-4.718, -2.724, -0.334], [-6.291, 0.0, -0.334], [-3.145, 0.0, -0.334], [-4.718, 2.724, -0.334], [0.0, 0.0, -0.334], [-1.573, 2.724, -0.334], [-3.145, 5.448, -0.334], [-6.291, -3.632, 0.334], [-1.573, 4.54, 0.334], [-4.718, -0.908, 0.334], [-6.291, 1.816, 0.334], [-1.573, -0.908, 0.334], [-3.145, 1.816, 0.334], [-4.718, 4.54, 0.334], [-6.291, -3.632, 2.3], [-1.573, 4.54, 2.3], [-4.718, -0.908, 2.3], [-6.291, 1.816, 2.3], [-1.573, -0.908, 2.3], [-3.145, 1.816, 2.3], [-4.718, 4.54, 2.3], [-4.718, -2.724, 2.872], [-6.291, 0.0, 2.872], [-3.145, 0.0, 2.872], [-4.718, 2.724, 2.872], [0.0, 0.0, 2.872], [-1.573, 2.724, 2.872], [-3.145, 5.448, 2.872], [-4.718, -2.721, 4.773], [-6.297, -0.002, 4.771], [-3.146, 0.01, 4.773], [-4.711, 2.719, 4.77], [-0.003, 0.001, 4.778], [-1.577, 2.724, 4.771], [-3.146, 5.449, 4.772], [-6.295, -3.624, 5.42], [-1.577, 4.535, 5.426], [-4.718, -0.9, 5.417], [-6.285, 1.816, 5.412], [-1.582, -0.908, 5.42], [-3.14, 1.821, 5.445], [-4.718, 4.534, 5.416], [-3.156, 5.435, 7.94], [-4.717, -0.891, 7.388], [-6.287, -3.622, 7.398], [-1.581, 4.528, 7.406], [-1.592, -0.911, 7.406], [-3.129, 1.826, 7.44], [-6.282, 1.815, 7.384], [-4.714, 4.525, 7.385], [-0.0, -0.004, 7.89], [-4.717, 2.723, 7.974], [-4.697, -2.71, 7.92], [-6.305, -0.001, 7.932], [-3.16, 0.012, 7.976], [-1.551, 2.727, 8.009], [-4.654, -2.686, 9.793], [0.014, -0.015, 9.775], [-6.358, -0.002, 9.824], [-4.763, 4.522, 10.659], [-4.733, 2.708, 9.907], [-6.31, 1.78, 10.494], [-3.22, 0.047, 9.912], [-1.504, 2.701, 9.975], [-6.114, -3.69, 10.486], [-4.83, -0.914, 10.561], [-3.149, 1.879, 10.643], [-1.605, 4.568, 10.643], [-3.173, 5.422, 9.847], [-1.597, -0.908, 10.761], [-0.913, 2.822, 12.731], [-4.701, -4.034, 12.847], [-3.454, 4.436, 13.342], [-5.066, -0.407, 13.046], [-1.324, 6.749, 13.019], [-3.365, 1.596, 13.354], [-2.512, -1.068, 13.604], [-0.867, 4.816, 14.62], [-0.4, 0.74, 14.529], [-5.65, 1.936, 15.073], [-4.83, -2.387, 15.192], [-4.238, 4.219, 15.995], [-3.406, 0.138, 15.801], [-1.952, 2.616, 16.132], [-2.645, 6.563, 16.16], [-6.216, -0.371, 16.931], [-5.64, -4.558, 16.848], [-4.379, 2.052, 17.56], [-3.557, -1.972, 17.592], [-1.652, 0.473, 18.173], [-2.286, 4.584, 18.249], [-6.884, 1.661, 18.849], [-6.077, -2.571, 18.79], [-5.295, 4.017, 19.422], [-4.539, -0.079, 19.455], [-3.002, 2.328, 20.002], [-2.221, -1.765, 20.006], [-0.931, 4.81, 20.58], [-0.514, 0.752, 20.668]]}, "structure_relaxed_in_r2scan": {"lattice_angstrom": [[-1.573, 8.172, 0.0], [-6.291, -5.448, 0.0], [2.465, -1.108, 35.599]], "species": ["Ga", "Ga", "Ga", "Ga", "Zr", "Ga", "Ga", "Zr", "Zr", "Zr", "N", "N", "N", "N", "N", "N", "N", "Ga", "Ga", "Ga", "Ga", "Ga", "Ga", "Ga", "N", "N", "N", "N", "N", "N", "N", "Al", "Al", "Al", "Al", "Al", "Al", "Al", "N", "N", "N", "N", "N", "N", "N", "Ga", "Ga", "Ga", "Ga", "Ga", "Ga", "Ga", "N", "N", "N", "N", "N", "N", "N", "Al", "Al", "Al", "Al", "Al", "Al", "Al", "N", "N", "N", "N", "N", "N", "N", "Ga", "Ga", "Ga", "Ga", "Ga", "Ga", "Ga", "N", "N", "N", "N", "N", "N", "N", "Al", "Al", "Al", "Al", "Al", "Al", "Al", "N", "N", "N", "N", "N", "N", "N", "Ga", "Ga", "Ga", "Ga", "Ga", "Ga", "Ga", "Al", "N", "N", "N", "N", "N", "N", "N", "Al", "Al", "Al", "Al", "Al", "Al", "N", "N", "N", "Ga", "N", "Ga", "N", "N", "Ga", "Ga", "Ga", "Ga", "N", "Zr", "Zr", "Ga", "Zr", "Ga", "Ga", "Ga", "Ga", "Ga", "Ga", "Zr", "Zr", "Ga", "Ga", "Zr", "Zr", "Ga", "Ga", "Ga", "Ga", "Ga", "Ga", "Zr", "Zr", "Ga", "Ga", "Zr", "Zr", "Ga", "Ga"], "cartesian_positions_angstrom": [[-7.273, -1.212, -14.5], [-6.427, -5.173, -14.408], [-4.025, -2.645, -13.73], [-5.273, 1.305, -13.633], [-2.622, -0.302, -12.91], [-1.594, 6.352, -12.87], [-1.236, 2.105, -12.756], [-3.236, 4.119, -12.511], [-5.876, -1.203, -12.217], [-6.53, 3.498, -12.158], [-3.119, -0.048, -10.693], [-4.762, 2.843, -10.681], [-3.157, 5.379, -10.558], [-1.614, 2.775, -10.581], [-4.824, -2.724, -10.516], [-7.789, 2.749, -10.457], [-6.221, -0.07, -10.361], [-3.197, 1.812, -10.036], [-1.523, -0.936, -9.955], [-6.234, 1.766, -9.844], [-1.585, 4.55, -9.801], [-4.769, 4.594, -9.831], [-6.38, -3.597, -9.787], [-4.603, -0.932, -9.751], [-3.161, 1.811, -7.983], [-1.57, -0.916, -7.949], [-4.733, 4.544, -7.876], [-6.269, 1.812, -7.887], [-1.582, 4.539, -7.852], [-6.317, -3.623, -7.846], [-4.679, -0.92, -7.834], [-1.572, 8.161, -7.34], [-4.706, 2.719, -7.328], [-1.607, 2.719, -7.314], [-3.155, 5.458, -7.315], [-3.114, 0.015, -7.326], [-6.281, -0.006, -7.313], [-4.726, -2.736, -7.281], [-4.722, -2.729, -5.402], [-6.286, -0.003, -5.421], [-3.133, 0.007, -5.431], [-4.712, 2.722, -5.431], [0.002, -0.007, -5.438], [-1.586, 2.721, -5.422], [-3.15, 5.454, -5.423], [-6.301, -3.639, -4.761], [-1.574, 4.541, -4.762], [-4.71, -0.906, -4.76], [-6.288, 1.815, -4.764], [-1.568, -0.906, -4.756], [-3.148, 1.815, -4.75], [-4.716, 4.536, -4.756], [-6.291, -3.632, -2.798], [-1.573, 4.54, -2.798], [-4.718, -0.908, -2.798], [-6.291, 1.816, -2.798], [-1.573, -0.908, -2.798], [-3.145, 1.816, -2.798], [-4.718, 4.54, -2.798], [-4.718, -2.724, -2.226], [-6.291, 0.0, -2.226], [-3.145, 0.0, -2.226], [-4.718, 2.724, -2.226], [0.0, 0.0, -2.226], [-1.573, 2.724, -2.226], [-3.145, 5.448, -2.226], [-4.718, -2.724, -0.334], [-6.291, 0.0, -0.334], [-3.145, 0.0, -0.334], [-4.718, 2.724, -0.334], [0.0, 0.0, -0.334], [-1.573, 2.724, -0.334], [-3.145, 5.448, -0.334], [-6.291, -3.632, 0.334], [-1.573, 4.54, 0.334], [-4.718, -0.908, 0.334], [-6.291, 1.816, 0.334], [-1.573, -0.908, 0.334], [-3.145, 1.816, 0.334], [-4.718, 4.54, 0.334], [-6.291, -3.632, 2.3], [-1.573, 4.54, 2.3], [-4.718, -0.908, 2.3], [-6.291, 1.816, 2.3], [-1.573, -0.908, 2.3], [-3.145, 1.816, 2.3], [-4.718, 4.54, 2.3], [-4.718, -2.724, 2.872], [-6.291, 0.0, 2.872], [-3.145, 0.0, 2.872], [-4.718, 2.724, 2.872], [0.0, 0.0, 2.872], [-1.573, 2.724, 2.872], [-3.145, 5.448, 2.872], [-4.716, -2.721, 4.764], [-6.295, -0.003, 4.762], [-3.147, 0.012, 4.764], [-4.71, 2.718, 4.761], [0.0, 0.003, 4.767], [-1.576, 2.721, 4.763], [-3.146, 5.447, 4.764], [-6.293, -3.624, 5.428], [-1.574, 4.532, 5.429], [-4.717, -0.9, 5.425], [-6.284, 1.815, 5.42], [-1.582, -0.905, 5.42], [-3.14, 1.821, 5.455], [-4.719, 4.53, 5.423], [-3.155, 5.44, 7.927], [-4.72, -0.891, 7.38], [-6.285, -3.621, 7.39], [-1.58, 4.524, 7.389], [-1.593, -0.903, 7.381], [-3.132, 1.828, 7.433], [-6.283, 1.814, 7.374], [-4.717, 4.52, 7.376], [0.001, -0.005, 7.904], [-4.722, 2.717, 8.006], [-4.693, -2.708, 7.938], [-6.309, -0.001, 7.952], [-3.164, 0.012, 7.993], [-1.551, 2.724, 8.027], [-4.636, -2.678, 9.799], [0.016, -0.018, 9.77], [-6.37, -0.011, 9.822], [-4.734, 4.527, 10.678], [-4.742, 2.696, 9.924], [-6.332, 1.758, 10.57], [-3.212, 0.039, 9.905], [-1.499, 2.694, 9.967], [-6.094, -3.702, 10.487], [-4.836, -0.904, 10.599], [-3.145, 1.872, 10.683], [-1.64, 4.574, 10.659], [-3.17, 5.453, 9.801], [-1.592, -0.919, 10.753], [-0.896, 2.822, 12.704], [-4.658, -4.008, 12.872], [-3.43, 4.424, 13.303], [-5.065, -0.398, 13.045], [-1.284, 6.778, 13.01], [-3.315, 1.598, 13.357], [-2.539, -1.125, 13.574], [-0.869, 4.824, 14.598], [-0.358, 0.71, 14.502], [-5.592, 1.942, 15.03], [-4.817, -2.37, 15.161], [-4.188, 4.226, 15.956], [-3.398, 0.114, 15.768], [-1.96, 2.546, 16.044], [-2.639, 6.588, 16.125], [-6.188, -0.363, 16.883], [-5.55, -4.539, 16.842], [-4.382, 2.053, 17.522], [-3.56, -1.999, 17.546], [-1.643, 0.454, 18.124], [-2.329, 4.568, 18.165], [-6.877, 1.603, 18.85], [-6.124, -2.521, 18.759], [-5.303, 4.009, 19.348], [-4.543, -0.094, 19.397], [-3.019, 2.284, 19.956], [-2.244, -1.749, 19.94], [-1.065, 4.781, 20.563], [-0.556, 0.748, 20.648]]}}], "notes_on_the_results": {"notes": ["in all of its cells the two crystals have mixed, so the interface isn't abrupt: the barrier there is that of the mixed layer found, and not of the contact's own crystal and face, and the interface energy includes the heat of that reaction, as far as this thin cell and short search let it go", "the search could add or remove atoms at the chemical potentials given, as if from a reservoir, and the interface energy includes what that gained; had the two crystals been their only source, with pure elements left over or the alloy's proportions shifted, the same cells would give 1.78 J/m², or less if those elements reacted in turn"]}, "run_times": ["structure search with the learned potential PET-MAD, 2 runs (160 to 165 atoms): 629 to 872 s each on 16 vCPUs (AMD EPYC, Intel Xeon).", "r²SCAN relaxation in our DFT code, 2 runs (160 to 165 atoms): 210 to 224 s each on 16 vCPUs (AMD EPYC).", "r²SCAN single point in our DFT code (160 atoms): 497 s on 16 vCPUs (AMD EPYC).", "r²SCAN single point in our DFT code (165 atoms): 186 s on 16 vCPUs (AMD EPYC)."]}